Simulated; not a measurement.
{"formula": "LiNd4Ge4", "space_group": "Pnma", "property": "band gap", "method": {"name": "HSE06, without phonons or spin–orbit coupling", "program": "our DFT code", "known_error": "In our tests HSE06 closed several narrow gaps, of up to 0.3 eV, and an optical one of 0.75 eV. A zero can also be false where the real crystal has a lower symmetry."}, "notes": ["The remaining notes are on the crystal's structure and ground state.", "Nd is calculated as trivalent, with its 4f electrons held in the core, so their moment and levels are left out. Its PAW file is pslibrary's, regenerated with an added f projector that was set by agreement with VASP."], "values": {"band_gap_eV": 0.0}, "structure": {"cell": {"a": 7.438, "b": 15.223, "c": 7.984}, "sites": [["Li", "4c", 0.1603, 0.25, 0.0322], ["Nd", "8d", 0.0267, 0.6019, 0.6898], ["Nd", "8d", 0.1756, 0.6277, 0.1797], ["Ge", "4c", 0.0155, 0.25, 0.5808], ["Ge", "4c", 0.2696, 0.25, 0.3695], ["Ge", "8d", 0.1567, 0.0361, 0.9684]], "relaxed_in": "r²SCAN", "starting_structure": "a calculated one from the Materials Project"}, "ground_state": {"method": "r²SCAN", "program": "our DFT code", "energy_above_hull_meV_per_atom": 0, "band_gap_eV": 0.0, "magnetic_order_without_4f_moments": "none"}, "run_times": {"this_property": ["Our DFT code, HSE06 single point with band energies (36 atoms, 12 k-points, bands at 14 k-points): 30 min on 32 vCPUs (Intel Xeon)."]}}